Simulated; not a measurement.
{"title": "Si₃H₈(g) + H* → SiH₃* + Si₂H₆(g), at a surface Ge atom on H-covered Ge(111)", "sort": "exchange with a surface group", "process": "epitaxy on Ge from the vapour, or its doping, pretreatment or contamination", "equation": "Si₃H₈(g) + H* → SiH₃* + Si₂H₆(g)", "surface": "H-covered Ge(111): unreconstructed. Each dangling bond bears H. The site is a surface Ge atom. In the equation, * marks a group on the surface.", "molecules": ["trisilane"], "series": [{"series": "exchange with a surface group, as the crystal changes (reaction: Si₃H₈(g) + H* → SiH₃* + Si₂H₆(g); face: (111); cover of the other sites: H)", "what_changes": "the crystal", "here": "Ge, at a surface Ge atom"}, {"series": "exchange with a surface group, as the face changes (reaction: Si₃H₈(g) + H* → SiH₃* + Si₂H₆(g); crystal: Ge; cover of the other sites: H; at a surface Ge atom)", "what_changes": "the face", "here": "(111)"}, {"series": "exchange with a surface group, as the reaction changes (crystal: Ge; face: (111); cover of the other sites: H; at a surface Ge atom)", "what_changes": "the reaction", "here": "Si₃H₈(g) + H* → SiH₃* + Si₂H₆(g)"}], "method": {"slab": "The slab has 8 atomic layers, and was built at the bulk's r²SCAN+rVV10 lattice constants. Its lowest two layers are held, as is the underside's ending of H. The top's reconstruction and cover were chosen, and weren't tested against others. For this record DFT relaxed all but the 27 held atoms of the slab's 90 (Ge₇₂H₁₈), in a periodic cell of 12.00 by 12.00 Å at 120° (1.25 nm²) that is 32.5 Å high.", "dft": "Plane-wave PAW DFT in our DFT code, with a cutoff of 510 eV (around which the plane waves fade out), a 2×2 mesh of k-points shifted from Γ by 0.5 and 0.5 of a step, Gaussian smearing of 0.02 eV and a dipole correction. Each gas is one molecule in a box, at the same cutoff. Structures were converged on r²SCAN+rVV10's own forces, to 0.03 eV/Å unless a doubt says otherwise, by our optimiser, in which a learned potential only chooses the next point. Each energy is then a single point with a search for lower electronic states, magnetic ones included. The values in HSE06-D3(BJ), rev-vdW-DF2, RPBE and ωB97M-V are such single points on r²SCAN+rVV10's structures, and not those methods' own minima or saddles. RPBE has no dispersion term, so can put a state that dispersion binds, as it does a large adsorbed molecule, far too high.", "search": "Paths were searched with the potential PET-MAD (PET-MAD-S 1.6, learned from r²SCAN without spin), with D3(BJ) added. From 2 choices of reacting atoms it relaxed 112 poses with the bonds half made, tried to climb from 16 of them to saddles, and drove the bonds from 26 other starts, and found 9 paths, repeats included. The choices were of these sorts: the two bonds swap partners; the molecule's Si atom gives one of its own H atoms to the leaving group, and takes the surface's. 2 of the lowest paths were then tried in DFT. The record gives one that runs downhill from the gas if there is one, and otherwise the lowest, preferring those without side reactions. Each saddle has a negative curvature in DFT, and was followed down on both sides. A lower path, or another reaction altogether, may exist. Any barrier between the gas and the path's start wasn't searched for in DFT.", "clusters": "A value “on a cluster” is the slab's in ωB97M-V, plus the named method's less ωB97M-V's on H18Ge4Si3, which is cut from each structure around the reacting atoms, with H on its 9 cut bonds. A gas is its own cluster. Those runs are our DFT code's, all-electron and scalar-relativistic, with the functionals in x2c-TZVPPall with added diffuse functions, and with no counterpoise correction. CCSD(T) is on restricted Hartree–Fock orbitals, with a frozen core and frozen natural orbitals, in x2c-TZVPPall, and MP2 adds the step to x2c-QZVPPall with diffuse functions, without extrapolating. Whatever the cluster leaves out, such as most of a molecule's binding by dispersion, stays the hybrid's. As a test of the cut, the change from r²SCAN+rVV10 to ωB97M-V in the barrier differs by 0.02 eV between cluster and slab, or 1% of that value.", "zero_point_terms": "They are harmonic, from the vibrations of 16 atoms at and around the reacting bonds, with all the others held. Each is for r²SCAN+rVV10's own states, and needn't suit a method whose value is between others.", "warnings": "The optimiser's points go through the program's interface for dynamics, which can warn of a trajectory's energy whenever the search jumps to an unrelated structure. A real change of electronic state at a given structure shows against its single point, and is then listed as a doubt."}, "known_errors": ["This sort of step hasn't been checked against measurements. Where 17 of our saddles' energies from the gas were set against experiments, mostly for small molecules on silicon and metals, r²SCAN+rVV10 was off by 0.38 eV on average (70% of their mean size), and too low in 16. On the same structures the error was 0.30 eV (55%) in rev-vdW-DF2, 0.28 eV (51%) in RPBE.", "In 94 random steps of this kind, a second search with two to four times the tries found a path more than 0.1 eV lower, or one with no barrier, in 6, where barriers averaged 1.0 eV. Six slower ones hadn't ended, and neither search can find a mechanism that wasn't among its routes.", "On our structures, mostly of non-metals, VASP's single points repeated 133 of r²SCAN+rVV10's barriers to 0.008 eV on average (1% of their mean size), and 159 reaction energies to 0.012 eV (1%). A finer k-mesh moved such values by under 0.01 eV on average (under 1%), and by 0.17 eV at most.", "Energies are electronic ones, extrapolated to no smearing, with no zero-point, thermal or entropy terms and no spin–orbit coupling. They hold for this slab and coverage, and the slab's size wasn't varied for this case."], "reacting_bonds": {"site_and_mechanism": "the two bonds swap partners", "bonds_to_form": ["Si92–Ge5", "Si91–H89"], "bonds_to_break": ["Si92–Si91", "Ge5–H89"]}, "outcome": "One saddle was found on the path.", "values": [{"quantity": "barrier", "definition": "The energy of the saddle less that of the path's start.", "eV": {"r²SCAN+rVV10": 2.08, "CCSD(T) on a cluster": 2.41, "HSE06-D3(BJ)": 2.1, "rev-vdW-DF2": 1.93, "RPBE": 2.16, "ωB97M-V": 2.45}, "agreement": "The slab's 4 methods with dispersion span 0.52 eV, or 25% of r²SCAN+rVV10's value.", "zero_point_term_to_add_eV": {"r²SCAN+rVV10": -0.04}}, {"quantity": "saddle's energy from the gas", "definition": "The energy of the saddle less that of the reactants apart. It's negative where the saddle lies below the gas's level.", "eV": {"r²SCAN+rVV10": 1.79, "CCSD(T) on a cluster": 2.01, "HSE06-D3(BJ)": 1.59, "rev-vdW-DF2": 1.62, "RPBE": 2.42, "ωB97M-V": 2.04}, "agreement": "The slab's 4 methods with dispersion agree on the sign, and span 0.45 eV, or 25% of r²SCAN+rVV10's value. RPBE, without dispersion, has the same sign as r²SCAN+rVV10.", "zero_point_term_to_add_eV": {"r²SCAN+rVV10": -0.01}}, {"quantity": "reverse barrier", "definition": "The energy of the saddle less that of the path's end.", "eV": {"r²SCAN+rVV10": 2.35, "CCSD(T) on a cluster": 2.71, "HSE06-D3(BJ)": 2.39, "rev-vdW-DF2": 2.23, "RPBE": 2.43, "ωB97M-V": 2.74}, "agreement": "The slab's 4 methods with dispersion span 0.51 eV, or 22% of r²SCAN+rVV10's value.", "zero_point_term_to_add_eV": {"r²SCAN+rVV10": -0.03}}, {"quantity": "largest rise", "definition": "Each method's own largest rise from one state to a later one, between the reactants and the products, among the states that it calculated. In r²SCAN+rVV10 it's from the path's start to the saddle.", "eV": {"r²SCAN+rVV10": 2.08, "CCSD(T) on a cluster": 2.41, "HSE06-D3(BJ)": 2.1, "rev-vdW-DF2": 1.93, "RPBE": 2.42, "ωB97M-V": 2.45}, "agreement": "The slab's 4 methods with dispersion span 0.52 eV, or 25% of r²SCAN+rVV10's value.", "zero_point_term_to_add_eV": {"r²SCAN+rVV10": -0.04}}, {"quantity": "adsorption energy", "definition": "The energy of the path's start less that of the reactants apart. It's negative where the gas binds, before it reacts. Only places near the reacting sites were searched.", "eV": {"r²SCAN+rVV10": -0.29, "CCSD(T) on a cluster": -0.4, "HSE06-D3(BJ)": -0.5, "rev-vdW-DF2": -0.31, "RPBE": 0.26, "ωB97M-V": -0.4}, "agreement": "The slab's 4 methods with dispersion agree on the sign, and span 0.21 eV, or 72% of r²SCAN+rVV10's value. RPBE, without dispersion, has the opposite sign to r²SCAN+rVV10.", "zero_point_term_to_add_eV": {"r²SCAN+rVV10": 0.03}}, {"quantity": "reaction energy", "definition": "The energy of the products apart less that of the reactants apart. It's negative where the step releases energy. The surface after was relaxed from this path's end, and may not be in its lowest form.", "eV": {"r²SCAN+rVV10": -0.34, "CCSD(T) on a cluster": -0.41, "HSE06-D3(BJ)": -0.43, "rev-vdW-DF2": -0.37, "RPBE": -0.15, "ωB97M-V": -0.4}, "agreement": "The slab's 4 methods with dispersion agree on the sign, and span 0.09 eV, or 26% of r²SCAN+rVV10's value. RPBE, without dispersion, has the same sign as r²SCAN+rVV10.", "zero_point_term_to_add_eV": {"r²SCAN+rVV10": 0.0}}, {"quantity": "reaction energy before anything leaves", "definition": "The energy of the path's end less that of the reactants apart.", "eV": {"r²SCAN+rVV10": -0.57, "CCSD(T) on a cluster": -0.7, "HSE06-D3(BJ)": -0.8, "rev-vdW-DF2": -0.61, "RPBE": -0.01, "ωB97M-V": -0.7}, "agreement": "The slab's 4 methods with dispersion agree on the sign, and span 0.23 eV, or 40% of r²SCAN+rVV10's value.", "zero_point_term_to_add_eV": {"r²SCAN+rVV10": 0.02}}, {"quantity": "desorption energy of what leaves", "definition": "The energy of the products apart less that of the path's end. It includes the surface's relaxation afterwards, and no barrier to it was searched for.", "eV": {"r²SCAN+rVV10": 0.22, "CCSD(T) on a cluster": 0.3, "HSE06-D3(BJ)": 0.37, "rev-vdW-DF2": 0.24, "RPBE": -0.14, "ωB97M-V": 0.3}, "agreement": "The slab's 4 methods with dispersion agree on the sign, and span 0.15 eV, or 68% of r²SCAN+rVV10's value. RPBE, without dispersion, has the opposite sign to r²SCAN+rVV10.", "zero_point_term_to_add_eV": {"r²SCAN+rVV10": -0.02}}], "rate_constants": {"about": "log₁₀ of rates in s⁻¹ over one saddle at one site, by harmonic transition-state theory. Each takes its method's energies, and r²SCAN+rVV10's quantum vibrations of the atoms that the zero-point terms cover, with those under 50 cm⁻¹ raised to that. The spread is that of the methods with dispersion. It isn't the whole error, since tunnelling, other paths, anharmonic motion and the other atoms' entropy are left out. None is given where a barrier is too low for the theory, or from a molecule that the method binds by under 3kT. They haven't been checked against measurements, and aren't rates of growth or etching.", "tables": [{"of": "From the gas over the saddle. It's for a free site and an ideal gas at 1 Torr, and holds while adsorbed molecules mostly desorb again. None is given where they would mostly fill the site.", "rates": [{"celsius": 300, "log10_per_second": {"r²SCAN+rVV10": -14.7, "CCSD(T) on a cluster": -16.6, "HSE06-D3(BJ)": -12.9, "rev-vdW-DF2": -13.2, "RPBE": -20.2, "ωB97M-V": -16.9}, "spread_in_decades": 4.0}, {"celsius": 400, "log10_per_second": {"r²SCAN+rVV10": -12.2, "CCSD(T) on a cluster": -13.9, "HSE06-D3(BJ)": -10.7, "rev-vdW-DF2": -11.0, "RPBE": -16.9, "ωB97M-V": -14.1}, "spread_in_decades": 3.4}, {"celsius": 500, "log10_per_second": {"r²SCAN+rVV10": -10.4, "CCSD(T) on a cluster": -11.8, "HSE06-D3(BJ)": -9.1, "rev-vdW-DF2": -9.3, "RPBE": -14.5, "ωB97M-V": -12.0}, "spread_in_decades": 2.9}]}, {"of": "From the path's start over the saddle. The molecule can desorb instead, so this doesn't rank gases by how readily they react.", "rates": [{"celsius": 300, "log10_per_second": {"r²SCAN+rVV10": -5.4, "CCSD(T) on a cluster": -8.3, "HSE06-D3(BJ)": -5.5, "rev-vdW-DF2": -4.1, "RPBE": null, "ωB97M-V": -8.6}, "spread_in_decades": 4.5}, {"celsius": 400, "log10_per_second": {"r²SCAN+rVV10": -2.7, "CCSD(T) on a cluster": -5.2, "HSE06-D3(BJ)": -2.8, "rev-vdW-DF2": -1.6, "RPBE": null, "ωB97M-V": -5.5}, "spread_in_decades": 3.9}, {"celsius": 500, "log10_per_second": {"r²SCAN+rVV10": -0.7, "CCSD(T) on a cluster": -2.9, "HSE06-D3(BJ)": -0.8, "rev-vdW-DF2": 0.3, "RPBE": null, "ωB97M-V": -3.1}, "spread_in_decades": 3.4}]}, {"of": "Backwards from the path's end over the saddle. The molecule can desorb instead, so this doesn't rank gases by how readily they react.", "rates": [{"celsius": 300, "log10_per_second": {"r²SCAN+rVV10": -8.9, "CCSD(T) on a cluster": -12.0, "HSE06-D3(BJ)": -9.2, "rev-vdW-DF2": -7.8, "RPBE": null, "ωB97M-V": -12.3}, "spread_in_decades": 4.5}, {"celsius": 400, "log10_per_second": {"r²SCAN+rVV10": -5.9, "CCSD(T) on a cluster": -8.6, "HSE06-D3(BJ)": -6.1, "rev-vdW-DF2": -5.0, "RPBE": null, "ωB97M-V": -8.8}, "spread_in_decades": 3.8}, {"celsius": 500, "log10_per_second": {"r²SCAN+rVV10": -3.6, "CCSD(T) on a cluster": -6.0, "HSE06-D3(BJ)": -3.9, "rev-vdW-DF2": -2.8, "RPBE": null, "ωB97M-V": -6.2}, "spread_in_decades": 3.4}]}]}, "states": {"about": "All of these are r²SCAN+rVV10's, unless a key names another method. An atom's number is its place in the cell, and a bonded neighbour is any atom within about 1.3 times the sum of the covalent radii, which at a saddle can be a mere contact. Energies count from the surface before the step, with any arriving gas far away. An imaginary wavenumber is from DFT's curvature along a direction that the optimiser's model gave, so its size is a lower limit. Stiff vibrations are the harmonic ones above 1300 cm⁻¹, of the atoms around the reacting bonds alone. Bader's charges are left out where their basins were doubtful, and on a slab with covalent bonds between like atoms, where their signs can mislead. Löwdin's are on another scale, and are too positive by the electrons that their orbitals miss, as their mean shows. A slab's gap and edges are those of the whole thin slab at its k-points, surface states and underside included, so they aren't the material's own. Those points omit Γ, so they can overstate even the slab's gap, and serve only to compare states. Where a molecule has no bound empty level, its LUMO is a state of its box. The dipole is the whole cell's, and is positive where its positive end is on top.", "in_order": [{"state": "the surface before the step", "is": "a minimum", "lengths_Å": {"Ge5–H89": 1.54}, "stiff_vibrations_per_cm": [2036], "bonded_neighbours_Å": {"Ge5": "H89 1.54, Ge18 2.44, Ge14 2.44, Ge17 2.44", "H89": "Ge5 1.54"}, "loewdin_charges_e": {"Ge5": 0.1, "H89": -0.02, "mean of all atoms": 0.03}, "gap_eV": {"r²SCAN+rVV10": 1.32, "HSE06-D3(BJ)": 1.65}, "band_edges_from_the_vacuum_eV": {"r²SCAN+rVV10": {"highest_filled": -4.62, "lowest_empty": -3.3}, "HSE06-D3(BJ)": {"highest_filled": -4.78, "lowest_empty": -3.13}}, "dipole_e_Å": 0.01}, {"state": "the arriving gas", "is": "a molecule of Si₃H₈", "lengths_Å": {"Si92–Si91": 2.34}, "stiff_vibrations_per_cm": [2191, 2198, 2209, 2213, 2217, 2218, 2220, 2222], "bonded_neighbours_Å": {"Si91": "H101 1.49, H100 1.49, Si92 2.34, Si96 2.34", "Si92": "H93 1.48, H95 1.49, H94 1.49, Si91 2.34"}, "loewdin_charges_e": {"Si91": 0.24, "Si92": 0.4, "mean of all atoms": 0.05}, "homo_lumo_gap_eV": {"r²SCAN+rVV10": 6.35, "HSE06-D3(BJ)": 6.88}}, {"state": "the path's start", "is": "a minimum", "energy_eV": -0.29, "lengths_Å": {"Si92–Ge5": 4.3, "Si91–H89": 3.28, "Si92–Si91": 2.34, "Ge5–H89": 1.54}, "bonded_neighbours_Å": {"Ge5": "H89 1.54, Ge14 2.44, Ge17 2.44, Ge18 2.44", "H89": "Ge5 1.54", "Si91": "H100 1.49, H101 1.49, Si96 2.34, Si92 2.34", "Si92": "H94 1.48, H93 1.49, H95 1.49, Si91 2.34"}, "loewdin_charges_e": {"Ge5": 0.1, "H89": -0.04, "Si91": 0.23, "Si92": 0.39, "mean of all atoms": 0.03}, "gap_eV": {"r²SCAN+rVV10": 1.31, "HSE06-D3(BJ)": 1.65}, "dipole_e_Å": 0.0}, {"state": "the saddle", "is": "a saddle", "energy_eV": 1.79, "lengths_Å": {"Si92–Ge5": 2.9, "Si91–H89": 1.81, "Si92–Si91": 2.67, "Ge5–H89": 2.24}, "angles_deg": {"Si91–Si92–Ge5": 91, "H89–Ge5–Si92": 33, "Si92–Si91–H89": 36, "Ge5–H89–Si91": 156}, "imaginary_wavenumber_per_cm": 903, "bonded_neighbours_Å": {"Ge5": "Ge17 2.45, Ge14 2.46, Ge18 2.46, Si92 2.90", "H89": "Si92 1.60, Si91 1.81", "Si91": "H101 1.48, H100 1.48, H89 1.81, Si96 2.34, Si92 2.67", "Si92": "H94 1.48, H93 1.48, H95 1.51, H89 1.60, Si91 2.67, Ge5 2.90"}, "loewdin_charges_e": {"Ge5": -0.15, "H89": 0.02, "Si91": 0.35, "Si92": 0.64, "mean of all atoms": 0.03}, "gap_eV": {"r²SCAN+rVV10": 1.3, "HSE06-D3(BJ)": 1.63}, "dipole_e_Å": 0.48}, {"state": "the path's end", "is": "a minimum", "energy_eV": -0.57, "lengths_Å": {"Si92–Ge5": 2.39, "Si91–H89": 1.49, "Si92–Si91": 4.79, "Ge5–H89": 5.05}, "bonded_neighbours_Å": {"Ge5": "Si92 2.39, Ge18 2.44, Ge14 2.44, Ge17 2.45", "H89": "Si91 1.49", "Si91": "H100 1.48, H89 1.49, H101 1.49, Si96 2.34", "Si92": "H93 1.49, H95 1.49, H94 1.49, Ge5 2.39"}, "loewdin_charges_e": {"Ge5": -0.03, "H89": -0.08, "Si91": 0.38, "Si92": 0.42, "mean of all atoms": 0.03}, "gap_eV": {"r²SCAN+rVV10": 1.31, "HSE06-D3(BJ)": 1.65}, "dipole_e_Å": 0.0}, {"state": "the surface after the step", "is": "a minimum", "lengths_Å": {"Si92–Ge5": 2.39}, "stiff_vibrations_per_cm": [2204, 2214, 2215], "bonded_neighbours_Å": {"Ge5": "Si92 2.39, Ge14 2.44, Ge18 2.44, Ge17 2.45", "Si92": "H94 1.49, H95 1.49, H93 1.49, Ge5 2.39"}, "loewdin_charges_e": {"Ge5": -0.03, "Si92": 0.42, "mean of all atoms": 0.03}, "gap_eV": {"r²SCAN+rVV10": 1.31, "HSE06-D3(BJ)": 1.65}, "band_edges_from_the_vacuum_eV": {"r²SCAN+rVV10": {"highest_filled": -4.61, "lowest_empty": -3.29}, "HSE06-D3(BJ)": {"highest_filled": -4.77, "lowest_empty": -3.13}}, "dipole_e_Å": 0.02}, {"state": "the leaving gas", "is": "a molecule of Si₂H₆", "lengths_Å": {"Si91–H89": 1.48}, "stiff_vibrations_per_cm": [2208, 2215, 2215, 2217, 2225, 2226], "bonded_neighbours_Å": {"H89": "Si91 1.48", "Si91": "H100 1.48, H101 1.48, H89 1.48, Si96 2.33"}, "loewdin_charges_e": {"H89": -0.07, "Si91": 0.4, "mean of all atoms": 0.05}, "homo_lumo_gap_eV": {"r²SCAN+rVV10": 7.19, "HSE06-D3(BJ)": 7.47}}]}, "structures": {"about": "Positions in Å of the reacting groups and the atoms that hold them, with the vacuum along +z. The slab is periodic in its plane, so two bonded atoms may be printed a cell apart. The minima and saddles are r²SCAN+rVV10's.", "the path's start": "Ge5 2.00 5.76 18.09; Ge14 2.01 3.45 17.31; Ge17 0.01 6.92 17.31; Ge18 4.01 6.92 17.34; H89 1.96 5.74 19.63; Si91 3.15 7.34 22.24; Si92 3.39 5.01 22.09; H93 2.08 4.31 22.02; H94 4.19 4.65 20.89; H95 4.12 4.53 23.30; Si96 5.26 8.36 22.11; H97 5.15 9.84 22.14; H98 6.07 7.92 23.28; H99 5.96 7.96 20.87; H100 2.25 7.85 21.17; H101 2.54 7.68 23.55", "the saddle": "Ge5 2.00 5.76 18.29; Ge14 2.01 3.50 17.33; Ge17 0.05 6.90 17.33; Ge18 3.97 6.89 17.34; H89 2.10 6.49 20.40; Si91 2.41 7.69 21.73; Si92 2.62 5.12 21.04; H93 1.55 4.11 20.89; H94 3.95 4.91 20.42; H95 2.87 5.15 22.53; Si96 4.65 8.03 22.30; H97 4.88 9.49 22.51; H98 4.93 7.29 23.55; H99 5.52 7.53 21.21; H100 1.83 8.69 20.80; H101 1.48 7.45 22.86", "the path's end": "Ge5 2.02 5.77 18.13; Ge14 2.01 3.47 17.32; Ge17 0.02 6.92 17.32; Ge18 4.01 6.92 17.30; H89 2.24 9.32 21.73; Si91 3.40 10.08 22.25; Si92 2.04 5.83 20.52; H93 1.96 4.45 21.07; H94 3.30 6.45 20.99; H95 0.89 6.62 21.02; Si96 5.28 8.72 22.50; H97 6.40 9.53 23.07; H98 4.99 7.60 23.44; H99 5.74 8.14 21.21; H100 3.68 11.21 21.33; H101 3.04 10.65 23.58"}, "run_times": ["relaxations with the learned potential PET-MAD and D3(BJ) (90 atoms): 14 s on 8 vCPUs (Intel Xeon).", "search for the step's paths with the learned potential PET-MAD and D3(BJ) (101 atoms): 3,853 s on 16 vCPUs (AMD EPYC).", "r²SCAN+rVV10 relaxation in our DFT code, with the learned potential PET-MAD choosing the steps, 5 runs (90 to 101 atoms): 88 to 213 s each on 16 vCPUs (AMD EPYC, Intel Xeon).", "r²SCAN+rVV10 single point in our DFT code, with a search for lower electronic states, 8 runs (90 to 101 atoms): 161 to 531 s each on 16 vCPUs (AMD EPYC, Intel Xeon).", "r²SCAN+rVV10 relaxation of a molecule in our DFT code, with the learned potential PET-MAD choosing the steps, 2 runs (8 to 11 atoms): 22 to 48 s each on 8 vCPUs (AMD EPYC, AMD EPYC 9755).", "r²SCAN+rVV10 single point of a molecule in our DFT code, with a search for lower electronic states, 2 runs (8 to 11 atoms): 31 to 50 s each on 8 vCPUs (AMD EPYC, AMD EPYC 9755).", "r²SCAN+rVV10 search for saddles and their ends in our DFT code, with the learned potential PET-MAD choosing the steps (101 atoms): 1,780 s on 16 vCPUs (AMD EPYC).", "rev-vdW-DF2 single point of a molecule in our DFT code, with a search for lower electronic states, 2 runs (8 to 11 atoms): 13 to 30 s each on 8 vCPUs (AMD EPYC, AMD EPYC 9755).", "RPBE single point of a molecule in our DFT code, with a search for lower electronic states, 2 runs (8 to 11 atoms): 8 to 15 s each on 8 vCPUs (AMD EPYC, AMD EPYC 9755).", "HSE06-D3(BJ) single point of a molecule in our DFT code, with a search for lower electronic states, 2 runs (8 to 11 atoms): 28 to 29 s each on 8 vCPUs (AMD EPYC, AMD EPYC 9755).", "ωB97M-V single point of a molecule in our DFT code, with a search for lower electronic states, 2 runs (8 to 11 atoms): 118 to 200 s each on 8 vCPUs (AMD EPYC 9755, Intel Xeon).", "rev-vdW-DF2 single point in our DFT code, with a search for lower electronic states (90 atoms): 186 s on 16 vCPUs (Intel Xeon 6975P-C).", "RPBE single point in our DFT code, with a search for lower electronic states (90 atoms): 139 s on 16 vCPUs (Intel Xeon).", "HSE06-D3(BJ) single point in our DFT code, with a search for lower electronic states (90 atoms): 1,370 s on 16 vCPUs (Intel Xeon).", "a run of our DFT code that needed more memory, 2 runs (90 to 93 atoms): 1,919 to 2,350 s each on 16 vCPUs (AMD EPYC 9755, Intel Xeon 6975P-C).", "ωB97M-V single point in our DFT code, with a search for lower electronic states (90 atoms): 4,627 s on 32 vCPUs (Intel Xeon).", "rev-vdW-DF2 single points on 4 structures in our DFT code, with a search for lower electronic states (101 atoms): 789 s on 16 vCPUs (Intel Xeon).", "RPBE single points on 4 structures in our DFT code, with a search for lower electronic states (101 atoms): 1,240 s on 16 vCPUs (Intel Xeon).", "HSE06-D3(BJ) single points on 4 structures in our DFT code, with a search for lower electronic states (101 atoms): 3,472 s on 16 vCPUs (AMD EPYC).", "ωB97M-V single points on 4 structures in our DFT code, with a search for lower electronic states (101 atoms): 9,453 s on 32 vCPUs (Intel Xeon).", "r²SCAN+rVV10 force constants by finite differences in our DFT code, 5 runs (90 to 101 atoms): 658 to 3,513 s each on 16 vCPUs (AMD EPYC, Intel Xeon, Intel Xeon 6975P-C).", "r²SCAN+rVV10 force constants by finite differences in our DFT code, 2 runs (8 to 11 atoms): 246 to 328 s each on 8 vCPUs (AMD EPYC, AMD EPYC 9755).", "single points of a molecule or a capped cluster in HSE06-D3(BJ), ωB97M-V, r²SCAN+rVV10, in a triple-zeta basis, in our DFT code, 7 runs (8 to 25 atoms): 5 to 66 s each on 8 vCPUs (AMD EPYC, Intel Xeon).", "CCSD(T) of a molecule or a capped cluster in a triple-zeta basis, with MP2 in a quadruple-zeta one, in our DFT code, 2 runs (14 to 17 atoms): 63 to 114 s each on 16 vCPUs (AMD EPYC, Intel Xeon).", "CCSD(T) of a molecule or a capped cluster in a triple-zeta basis, with MP2 in a quadruple-zeta one, in our DFT code, 2 runs (8 to 11 atoms): 19 to 20 s each on 8 vCPUs (AMD EPYC, Intel Xeon).", "CCSD(T) of a molecule or a capped cluster in a triple-zeta basis, with MP2 in a quadruple-zeta one, in our DFT code, 3 runs (25 atoms): 72 to 389 s each on 32 vCPUs (Intel Xeon)."]}